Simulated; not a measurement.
{"formula": "Mg3Pd2AuGa3", "space_group": "P-62m", "property": "electric field gradients and quadrupole couplings", "method": {"name": "r²SCAN", "program": "our DFT code", "known_error": "These runs use's own PAW data, which differ from the ground state's."}, "notes": ["The gradients are for atoms at rest. Vzz is the tensor's principal value of largest size. A coupling is the size of eQVzz/h, for the isotope's tabulated quadrupole moment Q (Stone, IAEA, INDC(NDS)-0833, 2021).", "Spin–orbit coupling is left out, which can move the gradients at and beside Au. In our tests it moved some heavy elements' by next to nothing, and Bi's in Bi₂Se₃ by over half."], "caution": "Some of these results are doubtful; see the notes after them.", "values": {"sites": {"Mg": {"Vzz_1e21_V_per_m2": -0.77, "asymmetry": 0.08, "isotope": "25Mg", "quadrupole_coupling_size_MHz": 3.72, "highest_NQR_line_MHz": 1.11}, "Pd": {"Vzz_1e21_V_per_m2": 2.46, "asymmetry": 0.0, "isotope": "105Pd", "quadrupole_coupling_size_MHz": 39.3, "highest_NQR_line_MHz": 11.8}, "Au": {"Vzz_1e21_V_per_m2": 20.8, "asymmetry": 0.0, "Vzz_axis": "along c", "isotope": "197Au", "quadrupole_coupling_size_MHz": 276, "highest_NQR_line_MHz": 138}, "Ga": {"Vzz_1e21_V_per_m2": 6.8, "asymmetry": 0.11, "isotope": "69Ga", "quadrupole_coupling_size_MHz": 28.1, "highest_NQR_line_MHz": 14.1}}}, "structure": {"cell": {"a": 7.364, "c": 3.217}, "sites": [["Mg", "3f", 0.3812, 0, 0], ["Pd", "2d", "1/3", "2/3", 0.5], ["Au", "1a", 0, 0, 0], ["Ga", "3g", 0.7043, 0, 0.5]], "relaxed_in": "r²SCAN", "starting_structure": "a calculated one from the Open Quantum Materials Database"}, "ground_state": {"method": "r²SCAN", "program": "our DFT code", "energy_above_hull_meV_per_atom": 47, "magnetic_order": "none"}, "notes_on_the_results": {"notes": ["By Löwdin's projections in our DFT code, Au's d orbitals hold 9.61 electrons, and dxy + dx²−y² − (dxz + dyz)/2 − dz² is +0.02, with z along the axis of Vzz. These counts move charge from anions to cations, so they compare only between sites with like neighbours, and to about 0.03 electron. A positive imbalance makes Vzz more positive, but uneven p orbitals, which aren't counted, often outweigh it.", "The gradient at Pd is what is left of large parts that cancel. In our repeats of gradients over 0.3 × 10²¹ V/m² that passed our other checks, our DFT code's and VASP's sizes differed by over a quarter at 3 of 36 sites of Pd.", "The gradient at Au is less sure than the known error says. Those of linear gold(I) were 11 to 38% too small, and those of square-planar gold(III) up to 1.9 mm/s off, most of all where the measured one is near zero.", "At Mg, Pd and Ga, a coarser mesh of k-points may change the gradient by up to a quarter, or by 0.04 × 10²¹ V/m² where it is small."]}, "run_times": {"this_property": ["Our DFT code, r²SCAN single point with electric field gradients (9 atoms, 3,025 k-points): 2.3 min on 4 vCPUs (Intel Xeon).", "Our DFT code, r²SCAN single point with electric field gradients on a coarser k-mesh as a check (9 atoms, 1,620 k-points): 91 s on 4 vCPUs (Intel Xeon).", "Our DFT code, r²SCAN single point (9 atoms, 784 k-points): 34 s on 4 vCPUs (AMD EPYC).", "Together these used 18 vCPU-minutes."]}}